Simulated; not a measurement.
{"formula": "ZnMnScS4", "space_group": "Imma", "property": "surface energy and work function", "of": {"face": "(1 0 1)", "terminations": ["half a plane of S, with Zn at 0.83 Å beneath it as cut", "half a plane of S, with Mn2Sc at 1.41 Å beneath it as cut"]}, "method": {"name": "r²SCAN on a slab", "program": "dft", "known_error": "In our r²SCAN tests on four faces of Fe and Ni, work functions were 0.25 to 1.0 eV too low, and Fe's mean surface energy matched measurement; other magnets' are untested."}, "notes": ["The slab was started in the crystal's magnetic order, and no other was tried at the face.", "The surface stress is rough: in our test on one face of a metal, it went from 0.8 to 1.9 N/m with the mesh and the thickness.", "The moments are sizes, for each element's outermost atoms, however deep those lie. Each is within a sphere whose radius is about 0.4 of its atom's shortest bond, so a change in that bond at the face changes the value by that alone.", "The cut leaves half of one plane on each side, and a face that ends in a whole plane can have very different values.", "The cut breaks 6.5 Mn–S (2.41 to 2.51 Å), 4.4 Sc–S (2.56 Å) and 4.4 Zn–S (2.34 Å) bonds per nm², for the two new faces together.", "The slab's two sides differ, so its energy and stress are their means, and any pair of numbers is in the order of the terminations.", "The slab is bare and stoichiometric. A learned potential (PET-OMat) chose its cut and starting positions, from which r²SCAN relaxed it, with its middle held. A reconstruction may have been missed, and no other thickness was tried.", "The remaining notes are on the crystal's structure and ground state.", "Without a U, r²SCAN can turn an insulating sulfide or selenide with moments into a metal, as r²SCAN did GaV₄S₈ in our tests, though most such metals had no gap in HSE06 either.", "r²SCAN can give a metal moments that are too large, or that the real one lacks, and can choose the wrong order."], "caution": "Some of these results are doubtful; see the notes after them.", "structure": {"cell": {"a": 7.368, "b": 7.365, "c": 10.079}, "sites": [["Zn", "4e", 0, 0.25, 0.6268], ["Mn", "4a", 0, 0, 0], ["Sc", "4c", 0.25, 0.25, 0.25], ["S", "8h", 0, 0.0089, 0.239], ["S", "8i", 0.2316, 0.25, 0.9976]], "relaxed_in": "r²SCAN", "starting_structure": "a calculated one from the Alexandria database", "slab": {"atoms": 28, "thickness_A": 11.9, "surface_cell": {"a": 7.25, "b": 7.25, "gamma": 61.1}}}, "values": {"mean_surface_energy_J_per_m2": 0.81, "work_function_eV": [6.27, 6.09], "mean_tensile_surface_stress_averaged_over_directions_N_per_m": 0.9, "outer_atoms_move_out_from_slab_middle_A": [{"S": {"least": -0.54, "greatest": -0.02}}, {"S": {"least": -0.17, "greatest": 0.15}}], "moment_within_spheres_of_topmost_atoms_μB": [{"Mn": 3.66}, {"Mn": {"least": 3.61, "greatest": 3.96}}], "their_moment_within_spheres_in_the_crystal_μB": [{"Mn": 3.77}, {"Mn": 3.77}]}, "ground_state": {"method": "r²SCAN", "program": "dft", "energy_above_hull_meV_per_atom": 50, "magnetic_order": "ferromagnetic"}, "notes_on_the_results": {"notes": ["Relaxing forms new Zn–S bonds of 2.36 Å in place of severed ones.", "It moves S atoms by up to 2.0 Å, so the values are of a face that has rearranged, and may no longer end as it was cut.", "Another cut of this face gives 0.79 J/m²."]}, "run_times": {"this_property": ["The learned potential PET-OMat, first guess at the structure, which DFT may not use (14 atoms): 11 s on 4 vCPUs (AMD EPYC).", "The learned potential PET-OMat, screening and relaxations of candidate slabs, 3 runs (at most 96 atoms): from 78 s (1 face) to 3.6 min (12 faces) on 16 vCPUs, summing to 6.9 min.", "r²SCAN relaxation in a fixed cell, 5 runs (spin-polarised, cell with vacuum): from 59 s (42 atoms, 25 k-points, 7 steps) to 2.4 min (56 atoms, 15 k-points, 6 steps) on 16 vCPUs, summing to 9.8 min.", "r²SCAN single point, 9 runs (spin-polarised): from 37 s (14 atoms, 704 k-points) to 5.6 min (56 atoms, 40 k-points, cell with vacuum) on 16 vCPUs, summing to 25 min.", "Together these used 11 vCPU-hours.", "These runs were for 5 cuts of its faces together."]}}